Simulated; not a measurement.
{"formula": "LaCu4Al6", "space_group": "P-6m2", "property": "orbital make-up of the electronic states", "method": {"name": "r²SCAN, with Löwdin's projections of the states", "program": "our DFT code", "known_error": "In our tests on 61 crystals, our DFT code and VASP agreed within 0.05 eV on a centre and 1 point on a share nine times in ten, but another choice of orbitals often changes a share by 10 to 60% of itself, and typically moves a centre by 0.1 eV, or by 0.3 for an early metal's d and 0.7 for a metal's p."}, "notes": ["Our DFT code projects the states on free atoms' orbitals, made orthogonal by Löwdin's method, and our own script averages over energy, so counts and shares are approximate.", "A shell's centre is the mean energy of the middle 80% of its filled states, over all its element's atoms, and its marks are the means around their 10% and 90% points. Its count includes its share of the bonds, so a formally empty shell has one too.", "Energies are from the Fermi level, and states are counted down to −12 eV, or −17 for La 5d and Al 3p. A shell may have gaps between its marks, so its centre is a mean and needn't be a level. Weight in a distant band can pull a mark far out, and the centre too.", "Densities of states are of both spins, and are converged to about 5%, except beside narrow peaks and in dips. Those at the Fermi level are averaged over about 0.1 eV, so beside a steep edge they take in its tail.", "The rest of the states lies in shells that aren't named, such as most elements' outer s, or in no orbital, as between the atoms. Most metals' empty p shells aren't projected on, so their neighbours' counts and shares take in part of that weight.", "The d shell of La is wide enough to take in part of the neighbours' states, so its weight in the filled states and at the Fermi level can be too high.", "The f shell of La is empty in the free atom, so its count is mixed in from other states, and its weight in the filled states and at the Fermi level depends much on the projection."], "values": {"filled_shells": {"La 5d": {"electrons_per_atom": 2.5, "centre_eV": -2.63, "lower_mark_eV": -6.1, "upper_mark_eV": -0.6}, "La 4f": {"electrons_per_atom": 0.2, "centre_eV": -1.75, "lower_mark_eV": -4.6, "upper_mark_eV": -0.2}, "Cu 3d": {"electrons_per_atom": 9.7, "centre_eV": -4.12, "lower_mark_eV": -5.2, "upper_mark_eV": -3.1}, "Al 3p": {"electrons_per_atom": 2.3, "centre_eV": -3.97, "lower_mark_eV": -8.2, "upper_mark_eV": -1.0}}, "states_at_the_fermi_level_per_eV_per_atom": 0.25, "mean_states_per_eV_per_atom_in_ranges_from_the_fermi_level": {"−1.5 to 0 eV": 0.29, "−0.3 to 0 eV": 0.22, "0 to 0.3 eV": 0.31, "0 to 1.5 eV": 0.36}, "shares_at_the_fermi_level_percent": {"Al 3p": 44, "La 5d": 13, "Cu 3d": 9, "La 4f": 5, "the rest": 28}, "states_at_the_fermi_level_per_eV_per_atom_of_its_element": {"La 5d": 0.36, "La 4f": 0.14, "Cu 3d": 0.064, "Al 3p": 0.2}}, "structure": {"cell": {"a": 7.043, "c": 4.05}, "sites": [["La", "1a", 0, 0, 0], ["Cu", "1c", "1/3", "2/3", 0], ["Cu", "3k", 0.7899, 0.2101, 0.5], ["Al", "3j", 0.5348, 0.4652, 0], ["Al", "3k", 0.2032, 0.7968, 0.5]], "relaxed_in": "r²SCAN", "starting_structure": "a calculated one from the Alexandria database"}, "ground_state": {"method": "r²SCAN", "program": "our DFT code", "energy_above_hull_meV_per_atom": 13, "magnetic_order": "none"}, "notes_on_the_results": {"notes": ["Within 1.5 eV of the Fermi level the density of states, per eV and atom and averaged over about 0.1 eV, is highest (0.59) at the upper end of that range. Within 1.5 eV of the Fermi level it is lowest (0.21) at −0.25 eV."]}, "run_times": {"this_property": ["Our DFT code, r²SCAN single point with density of states (11 atoms, 324 k-points, 1,936-point k-mesh for the density of states): 34 s on 16 vCPUs (AMD EPYC)."]}}